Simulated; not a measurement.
{"title": "A matched pair for the selective deposition of HfO₂: HfCpCl₃, with no inhibitor, on W(110) and on Si₃N₄", "precursor": "HfCpCl₃ [trichloro(cyclopentadienyl)hafnium]", "series": ["Selective deposition: each precursor, with no inhibitor, on two surfaces. The first is bare W(110), and the second is amorphous Si₃N₄ with 4.3 NH₂ and 4.3 NH per nm²"], "method": "Plane-wave PAW DFT, on periodic slabs. Learned potentials quenched any glass and proposed the poses and paths, and r²SCAN+rVV10 refined the lowest, so it gives the structures, bond lengths and charges. The other functionals' energies are single points on those structures, with hybrids only where the slab has a gap. A lower pose or path may exist, and only a few sorts of first reaction were searched.", "known_errors": "Such calculations failed our test of whether they predict a measured selectivity. A kinetic rule, which we fixed beforehand, turned their energies into a call of growth on one surface, on the other, or with no selectivity. It was right for 22 of 50 published cases (44%), where always saying “no selectivity” is right for 25. Of the 25 selective cases it got 6 and had 3 backwards, and it called 9 of the other 25 selective. Where all the functionals agreed it was right for 19 of 38. On 24 further cases it got 11, as does that same guess. This tests the slabs, the energies and that rule together, and says nothing of any one energy's accuracy. The simpler comparisons of rates that are given here weren't tested themselves, and neither they nor the methods' agreement should be read as a forecast of whether or where a film grows. Each surface is one small, ideal patch, which is taken to stay as it is. A rate is that of the most reactive site that was found, however scarce, so a face with few such sites can seem as reactive as one with many. Steps, grain boundaries, dirt, later reactions, the precursor's decomposition in the gas and the growth of nuclei are left out, so a ratio of first steps' rates isn't a film's selectivity. This method's transition states missed our check against measurements: r²SCAN+rVV10 put 18 of 19, mostly of small molecules on silicon and metals, lower against the gas than experiments do, and was off by 0.38 eV on average (76% of their mean size, or 3.7 decades in a rate at 250 °C), and rev-vdW-DF2 by 0.30 eV (59%). A second check judged r²SCAN+rVV10's mean errors by pass marks that we fixed beforehand. Its measurements are mostly of small molecules, and its desorptions mostly of weakly bound ones, near 200 K. The 55 free-energy barriers to desorption from metals were 22% off, mostly too high, which passes, but is no better than guessing one value for all (rev-vdW-DF2 was 30% off, mostly too low, and misses). Without Au and Ag r²SCAN+rVV10's error is 32%, which would miss. The 31 on bare oxides and graphite were 18% off, which passes (rev-vdW-DF2 was 29% off, and misses). The 20 prefactors of desorption were 1.5 decades off, mostly too high, which only just passes, but is no better than guessing one value for all. The 16 free-energy barriers to a first reaction on metals were 26% off, mostly too low, which misses (rev-vdW-DF2 was 26% off, mostly too low, and misses). The 14 free-energy barriers to a layer's decomposition on metals were 51% off, mostly too high, which misses, and is no better than guessing one value for all (rev-vdW-DF2 was 50% off, and misses). The worst was four times too high, in a perfect layer that left its fragments no free site, and 3 more layers gave no value. The 10 chances that a precursor reacts at a collision were 4.2 decades off, too high in 8, which misses, and is no better than guessing one value for all (rev-vdW-DF2 was 4.0 decades off, too high in 8, and misses). About half of those references are our estimates from the dose that saturates a face, whereas the calculation is for its best site. The 12 chances that H₂ or CH₄ reacts at a collision with a metal were 1.6 decades off, too high in 12, which passes (rev-vdW-DF2 was 1.0 decades off, too high in 10, and passes). The 43 full layers' densities were 27% off, which misses. On metals the outcome was right for 42 of 43 molecules that react on heating, and 18 of 27 that leave whole, which misses. Another 5 of its slowest cases hadn't ended. No rate was checked for a precursor of Mo, Ru or Hf, on a native oxide, or for any precursor on a layer. The Si₃N₄ slab isn't in its lowest form. The values here count from the slab as it was prepared, unless they say otherwise.", "definitions": "Energies are electronic ones, in eV, with no zero-point term. A binding energy, a top and a reaction energy count from the surface and the molecule apart, and are negative where they lie lower. A reaction's top is its highest saddle, or what stands in for one, and its products may lie higher still. Its barrier is that top above the whole molecule's bound state, as it's given. No barrier was searched between that state and the gas or a path's start, so the desorption barrier is taken as the binding's size. A reaction's values are those of the site where its path was followed, and its product may lie lower at another. A table of the fastest reaction's rates takes each method's own fastest at each temperature. A star marks what is bound to the surface, and ·H a molecule or ligand that has taken up a hydrogen.", "rates": {"about": "Rates are by transition-state theory, from each named method's energies on r²SCAN+rVV10's structures, with a value for each temperature. The spread is the range of the methods' logarithms. rev-vdW-DF2 and optB88-vdW are close kin, so their agreement shows little. Gases are ideal, with their translation, rigid rotation, symmetry number and spin. Calculated vibrations are r²SCAN+rVV10's harmonic ones, of the whole molecule and of the surface's light atoms that it engages. A small imaginary one counts as real, and any under 50 cm⁻¹ is raised to that. Estimated vibrations come from a rule of ours, which turns a gas's rigid motions into soft vibrations and is fitted to calculated ones, so their prefactors are only typical ones. On 919 calculated states, most of them outside that fit, it misses the free energy's thermal part by 12% on average (about 13-fold in a rate at 280 °C), and by far more with bulky ligands, so it's shifted to match a like calculated state where there is one. Every site is taken to cover 0.2 nm², to match the calculated one, to ignore its neighbours and to trap each molecule that strikes it while it's empty. Desorption follows from that by detailed balance. “At once” marks a constant over kT/h, about 10¹³ s⁻¹, where this theory fails and no spread is given. A reaction's rate is how fast an unreacted site is converted for good, if that were its only reaction. A product can fall back until its by-product leaves, or until a further step uses it up, which is assumed to take a second. Only the time that a site spends unreacted is counted, so a rate can exceed that step's. A reaction with no barrier, whose product lies below the bound molecule, is taken straight from the gas, with no wait as that molecule, so its rate is an upper limit. An H atom that splits off an arriving molecule on a metal is assumed not to return. The rate includes the wait for a molecule, so it can't exceed the collisions, and methods that all reach that limit may still differ on the barrier. Tunnelling, other conformers and a weakly bound molecule's free gliding are left out, so the spread isn't the whole error. These are single steps on an ideal face, and not rates of growth.", "celsius": [150, 250, 350], "pressures_Pa": {"precursor": 10}}, "surfaces": {"W(110)": {"is": "bare W(110)", "work_function_eV": {"r²SCAN+rVV10": 4.99}}, "Si₃N₄": {"is": "amorphous Si₃N₄ with 4.3 NH₂ and 4.3 NH per nm²", "note": "This is one patch of 1.2 nm² of one glass, whose sites differ from each other and from other patches'. Its top has tetrahedra that share an edge, which may be unusually reactive.", "slab's_band_edges_from_the_vacuum_eV": {"r²SCAN+rVV10": {"highest_filled": -4.53, "lowest_empty": -0.76}, "HSE06-D3(BJ)": {"highest_filled": -5.15, "lowest_empty": -0.75}}}}, "precursor_on_the_clean_surfaces": {"W(110)": {"cell": "1.13 nm², 64 atoms before the gas, 3×3 k-points and 510 eV", "doubts": ["Some of these results are doubtful; see the notes after them."], "whole_molecule": {"held_by": "4 bonds between its Hf and the face's W and 5 bonds between its Cl and the face's W", "shortest_distances_Å": {"its Hf to the face's W": 2.88, "its Cl to the face's W": 2.55}, "its_most_stretched_bond": "Hf–Cl, by 20%", "bader_charge_of_the_bound_molecule_e": -0.69, "binding_energy_eV": {"r²SCAN+rVV10": -3.29, "rev-vdW-DF2": -2.86, "optB88-vdW": -2.74, "spread": "0.55 eV (17%)"}, "vibrations": "calculated", "desorption": {"log10_prefactor_per_second_at_250_C": 18.3, "log10_rate_constant_per_second": {"r²SCAN+rVV10": [-19.9, -12.6, -7.7], "rev-vdW-DF2": [-14.8, -8.5, -4.2], "optB88-vdW": [-13.3, -7.2, -3.1], "spread": [6.6, 5.4, 4.6]}}}, "fastest_reaction_by_r²SCAN+rVV10_at_250_C": {"equation": "HfCpCl₃ → Hf(C₅H₅)Cl₂* + Cl*", "doubts": ["Some of these results are doubtful; see the notes after them."], "sort": "scission of its Hf–Cl bond", "bader_charge_of_the_gas's_atoms_at_its_end_e": -0.71, "reaction_energy_eV": {"r²SCAN+rVV10": -3.4, "rev-vdW-DF2": -2.95, "optB88-vdW": -2.82, "spread": "0.58 eV (17%)"}, "vibrations": "calculated", "notes_on_the_results": {"doubts": ["No barrier was found on the path to its product, so its rate is an upper limit."]}}, "log10_rate_of_the_fastest_reaction_per_site_per_second": {"r²SCAN+rVV10": [4.1, 4.1, 4.1], "rev-vdW-DF2": [4.1, 4.1, 4.1], "optB88-vdW": [4.1, 4.1, 4.1], "spread": [0.0, 0.0, 0.0]}, "other_reactions": [{"equation": "HfCpCl₃ → C₅H₄Cl₃Hf* + H*, by C–H scission", "doubts": ["Some of these results are doubtful; see the notes after them."], "r²SCAN+rVV10": {"top_eV": -2.9, "reaction_energy_eV": -4.07}, "notes_on_the_results": {"doubts": ["Another proposed path, which might be lower, came to nothing in DFT."]}}], "notes_on_the_results": {"doubts": ["The bound molecule has a bond far longer than in the gas (Hf–Cl, by 20%), so it's only loosely called whole."]}}, "Si₃N₄": {"cell": "1.16 nm², 105 atoms before the gas, 1×1 k-points and 510 eV", "whole_molecule": {"held_by": "2 bonds between its Hf and the face's N and 4 hydrogen bonds between its Cl and the face's H", "shortest_distances_Å": {"its Hf to the face's N": 2.36, "its Cl to the face's H": 2.18}, "its_most_stretched_bond": "Hf–Cl, by 10%", "bader_charge_of_the_bound_molecule_e": -0.14, "binding_energy_eV": {"r²SCAN+rVV10": -1.48, "rev-vdW-DF2": -1.28, "optB88-vdW": -1.49, "HSE06-D3(BJ)": -1.71, "ωB97M-V": -1.64, "spread": "0.43 eV (29%)"}, "vibrations": "calculated", "desorption": {"log10_prefactor_per_second_at_250_C": 19.7, "log10_rate_constant_per_second": {"r²SCAN+rVV10": [3.7, 6.7, 8.8], "rev-vdW-DF2": [6.0, 8.6, 10.4], "optB88-vdW": [3.6, 6.7, 8.8], "HSE06-D3(BJ)": [1.0, 4.6, 7.0], "ωB97M-V": [1.7, 5.2, 7.5], "spread": [5.0, 4.0, 3.4]}}}, "fastest_reaction_by_r²SCAN+rVV10_at_250_C": {"equation": "N–H* + HfCpCl₃ → N–Hf(C₅H₅)Cl₂* + HCl", "sort": "exchange of its Cl with the face's N–H", "lengths_at_its_top_Å": {"N–H, parting": 1.41, "Hf–Cl, parting": 4.54, "Hf–N, forming": 2.16}, "barrier_eV": {"r²SCAN+rVV10": 0.83, "rev-vdW-DF2": 0.78, "optB88-vdW": 0.83, "HSE06-D3(BJ)": 0.83, "ωB97M-V": 0.93, "spread": "0.15 eV (18%)"}, "top_eV": {"r²SCAN+rVV10": -0.65, "rev-vdW-DF2": -0.5, "optB88-vdW": -0.66, "HSE06-D3(BJ)": -0.87, "ωB97M-V": -0.72, "spread": "0.37 eV (57%)"}, "reaction_energy_with_the_by_product_in_the_gas_eV": {"r²SCAN+rVV10": -0.22, "rev-vdW-DF2": -0.13, "optB88-vdW": -0.29, "HSE06-D3(BJ)": -0.48, "ωB97M-V": -0.42, "spread": "0.35 eV (159%)"}, "desorption_barrier_of_the_by_product_eV": {"r²SCAN+rVV10": 0.69, "rev-vdW-DF2": 0.6, "optB88-vdW": 0.63, "HSE06-D3(BJ)": 0.7, "ωB97M-V": 0.63, "spread": "0.10 eV (14%)"}, "vibrations": "calculated", "log10_prefactor_per_second_at_250_C": 12.1, "notes_on_the_results": {"doubts": ["At its path's end the HCl has given its proton to another atom, so its desorption energy includes its forming again."]}}, "log10_rate_of_the_fastest_reaction_per_site_per_second": {"r²SCAN+rVV10": [2.8, 2.4, 1.5], "rev-vdW-DF2": [2.1, 1.1, 0.3], "optB88-vdW": [3.2, 2.6, 1.6], "HSE06-D3(BJ)": [3.1, 4.0, 3.3], "ωB97M-V": [2.4, 3.1, 2.1], "spread": [1.1, 2.9, 3.0]}, "other_reactions": [{"equation": "N–H* + HfCpCl₃ → N–HfCl₃* + CpH", "r²SCAN+rVV10": {"top_eV": 0.29, "reaction_energy_with_the_by_product_in_the_gas_eV": -0.25, "the_same_with_the_product_settled_to_a_lower_form_which_the_rates_do_not_use_eV": -0.7}}]}}, "comparison": {"about": "These are calculated steps on ideal slabs, and no forecast of whether or where a film grows, even where the methods agree. A rule that we built on such steps called 22 of 50 published cases of selective deposition rightly (44%), where always saying “no selectivity” gets 25. What follows comes from the same states as the rates above. The precursor's uptake is how often an empty site gains it for at least a second. Where the bound molecule stays that long, every collision is assumed to count, less any that a calculated saddle before that state turns back. Otherwise it's the collisions times the chance of its likeliest reaction that leaves its central atom there. It has a range where a product can fall back or carry that atom off, or where the whole molecule, if it ignored its neighbours, would fill most sites but leaves within a second, as the further step that uses that state up takes a second or no time. Where r²SCAN+rVV10 has a by-product leave within that second, its calculated exit is the further step, and gives no range.", "log10_of_the_precursor's_uptake_on_W(110)_over_that_on_Si₃N₄": {"r²SCAN+rVV10": [0.8, 1.7, 2.5], "rev-vdW-DF2": [2.1, 3.0, 3.7], "optB88-vdW": [0.4, 1.5, 2.4], "spread": [1.7, 1.5, 1.3]}, "at_250_C": "By r²SCAN+rVV10, on W(110) the precursor binds by 3.3 eV and stays, and is assumed to be taken up at every collision, which is an upper limit, as any barrier on its way in is left out. On W(110) its bound state already has a bond far longer than in the gas, and so is partly reacted. On Si₃N₄ the precursor is taken up by reacting (N–H* + HfCpCl₃ → N–Hf(C₅H₅)Cl₂* + HCl), at about 10^2 s⁻¹. Its calculated uptake is at least tenfold faster on W(110) by all 3 methods. It's over 1 s⁻¹ on both by all 3 methods."}, "run_times": {"about": "Measured hours of all the calculations that this pair draws on, most of which other records share. A card is a GPU.", "programs": ["dft", "dft", "PET-MAD-S 1.6.0", "simple-dftd3 1.7"], "r²SCAN+rVV10": {"core_hours": 234.48}, "rev-vdW-DF2": {"core_hours": 28.83}, "optB88-vdW": {"core_hours": 16.81}, "HSE06-D3(BJ)": {"core_hours": 7.25, "card_hours": 0.01}, "ωB97M-V": {"core_hours": 43.62, "card_hours": 0.01}, "searches, and other runs": {"core_hours": 137.65, "card_hours": 0.07}}}